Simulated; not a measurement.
{"formula": "Zr5CoRu4", "space_group": "P4/mmm", "property": "Bader charges", "method": {"name": "r²SCAN, with Bader's analysis of the density", "program": "our DFT code", "known_error": "In our tests on over 100 crystals, our DFT code's and VASP's mean charges of an element differed by 0.01 e in the median, and by about 0.3 e at most, in perchlorates, where our DFT code's match a calculation with all the electrons."}, "notes": ["Sites are numbered by element in the order of the structure's list, and are given only where an element's atoms differ by 0.05 e or more.", "A Bader charge is not an oxidation state: in a salt it's usually smaller, and in an alloy it also counts how the atoms share the space.", "Our own script averages the atoms' charges, and gives any maximum of the density on a bond between two like atoms of a non-metal or metalloid to those atoms.", "Electrons between the atoms, as in an electride, count as an atom's unless the density has a maximum there.", "The remaining notes are on the crystal's structure and ground state.", "r²SCAN puts the magnetic metals Cr, Fe and Co too low in energy beside many of their compounds, so one that has been made can seem unstable, most of all where that element is among its competing phases.", "r²SCAN can give a metal moments that are too large, or that the real one lacks, and can choose the wrong order."], "caution": "The crystal's structure or ground state is in some doubt; see the notes after the results.", "structure": {"cell": {"a": 3.245, "c": 16.326}, "sites": [["Zr", "1a", 0, 0, 0], ["Zr", "2g", 0, 0, 0.2009], ["Zr", "2g", 0, 0, 0.4018], ["Co", "1d", 0.5, 0.5, 0.5], ["Ru", "2h", 0.5, 0.5, 0.1003], ["Ru", "2h", 0.5, 0.5, 0.3005]], "relaxed_in": "r²SCAN", "starting_structure": "a calculated one from the Alexandria database"}, "values": {"mean_charges_e": {"Zr": 1.51, "Co": -1.23, "Ru": -1.58}, "charges_of_unlike_sites_e": {"Zr1": 1.55, "Zr2": 1.55, "Zr3": 1.44}, "mean_basin_volumes_Å3": {"Zr": 13.4, "Co": 18.4, "Ru": 21.7}}, "ground_state": {"method": "r²SCAN", "program": "our DFT code", "energy_above_hull_meV_per_atom": 6, "magnetic_order": "ferromagnetic", "kind_of_order_is_decided_in_this_method": false}, "notes_on_the_results": {"notes": ["The remaining notes are on the crystal's structure and ground state.", "The magnetic order is undecided, since the lowest states are too close to rank with confidence."]}, "run_times": {"this_property": ["Our DFT code, r²SCAN single point with Bader charges (10 atoms, 512 k-points, spin-polarised): 86 s on 4 vCPUs (AMD EPYC)."]}}